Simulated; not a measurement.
{"formula": "SrGa12O19", "space_group": "P6_3/mmc", "property": "electric field gradients and quadrupole couplings", "method": {"name": "r²SCAN", "program": "dft", "known_error": "In our tests on 74 crystals, 83 quadrupole couplings of various elements lay typically 10% from the measured ones, and within 25% four times in five, though small ones can be far off."}, "notes": ["The gradients are for atoms at rest. Vzz is the tensor's principal value of largest size. A coupling is the size of eQVzz/h, for the isotope's tabulated quadrupole moment Q (Stone, IAEA, INDC(NDS)-0833, 2021). A site's number counts its element's sites in the structure's order.", "The remaining notes are on the crystal's structure and ground state.", "The gap in r²SCAN is typically 20 to 30% too narrow, by our tests."], "structure": {"cell": {"a": 5.799, "c": 22.78}, "sites": [["Sr", "2c", "1/3", "2/3", 0.25], ["Ga", "2a", 0, 0, 0], ["Ga", "2b", 0, 0, 0.25], ["Ga", "4f", "1/3", "2/3", 0.5273], ["Ga", "4f", "1/3", "2/3", 0.69], ["Ga", "12k", 0.1681, 0.3362, 0.1095], ["O", "4e", 0, 0, 0.1501], ["O", "4f", "1/3", "2/3", 0.0553], ["O", "6h", 0.8177, 0.6354, 0.25], ["O", "12k", 0.1554, 0.3108, 0.5526], ["O", "12k", 0.4955, 0.991, 0.1502]], "relaxed_in": "r²SCAN", "starting_structure": "a calculated one from the Materials Cloud three-dimensional crystals database, as copied in the data set Massive Atomic Diversity"}, "values": {"sites": {"Sr": {"Vzz_1e21_V_per_m2": -2.88, "asymmetry": 0.0, "isotope": "87Sr", "quadrupole_coupling_size_MHz": 21.2, "highest_NQR_line_MHz": 3.54}, "Ga1": {"Vzz_1e21_V_per_m2": 0.31, "asymmetry": 0.0, "Vzz_axis": "along c", "isotope": "69Ga", "quadrupole_coupling_size_MHz": 1.3, "highest_NQR_line_MHz": 0.648}, "Ga2": {"Vzz_1e21_V_per_m2": 16.8, "asymmetry": 0.0, "Vzz_axis": "along c", "isotope": "69Ga", "quadrupole_coupling_size_MHz": 69.4, "highest_NQR_line_MHz": 34.7}, "Ga3": {"Vzz_1e21_V_per_m2": 0.84, "asymmetry": 0.0, "Vzz_axis": "along c (towards a neighbouring O)", "isotope": "69Ga", "quadrupole_coupling_size_MHz": 3.49, "highest_NQR_line_MHz": 1.75}, "Ga4": {"Vzz_1e21_V_per_m2": 1.75, "asymmetry": 0.0, "Vzz_axis": "along c", "isotope": "69Ga", "quadrupole_coupling_size_MHz": 7.23, "highest_NQR_line_MHz": 3.62}, "Ga5": {"Vzz_1e21_V_per_m2": 3.44, "asymmetry": 0.61, "Vzz_axis": "at 67° to its shortest bond (to O)", "isotope": "69Ga", "quadrupole_coupling_size_MHz": 14.2, "highest_NQR_line_MHz": 7.55}, "O1": {"Vzz_1e21_V_per_m2": 0.23, "asymmetry": 0.0, "isotope": "17O", "quadrupole_coupling_size_MHz": 0.141, "highest_NQR_line_MHz": 0.042}, "O2": {"Vzz_1e21_V_per_m2": 6.33, "asymmetry": 0.0, "isotope": "17O", "quadrupole_coupling_size_MHz": 3.92, "highest_NQR_line_MHz": 1.18}, "O3": {"Vzz_1e21_V_per_m2": 8.81, "asymmetry": 0.39, "isotope": "17O", "quadrupole_coupling_size_MHz": 5.45, "highest_NQR_line_MHz": 1.59}, "O4": {"Vzz_1e21_V_per_m2": 6.17, "asymmetry": 0.15, "isotope": "17O", "quadrupole_coupling_size_MHz": 3.82, "highest_NQR_line_MHz": 1.14}, "O5": {"Vzz_1e21_V_per_m2": -6.94, "asymmetry": 0.44, "isotope": "17O", "quadrupole_coupling_size_MHz": 4.3, "highest_NQR_line_MHz": 1.24}}}, "ground_state": {"method": "r²SCAN", "program": "dft", "energy_above_hull_meV_per_atom": 0, "magnetic_order": "none"}, "notes_on_the_results": {"notes": ["By Löwdin's projections, Ga2's p orbital along the axis of Vzz holds 0.37 electrons, and the two across it 0.45 each on average; Ga4's p orbital along the axis of Vzz holds 0.42 electrons, and the two across it 0.43 each on average; Ga5's p orbital along the axis of Vzz holds 0.42 electrons, and the two across it 0.43 each on average. These counts move charge from anions to cations, so they compare only between sites with like neighbours, and to about 0.03 electron. In our tests an imbalance of under 0.2 electron followed the gradient poorly."]}, "run_times": {"this_property": ["r²SCAN single point with electric field gradients (64 atoms, 98 k-points): 23 s on 16 vCPUs (AMD EPYC).", "r²SCAN single point (64 atoms, 98 k-points): 42 s on 16 vCPUs (AMD EPYC).", "Together these used 17 vCPU-minutes."]}}